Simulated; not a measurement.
{"formula": "BaFeSi4O10", "space_group": "P4/ncc", "property": "relaxed structure and ground state", "method": {"name": "B3LYP", "program": "dft", "in_general": "The crystal is relaxed with density functional theory in a plane-wave PAW code, using B3LYP, a hybrid functional that was fitted to molecules, with a fifth of exact exchange, with spin. DFT starts from a learned potential's guess (PET-MAD or PET-OMat) where that lies near the starting structure, and from the starting structure too where the guess goes far. A few collinear magnetic orders are tried wherever a moment survives, and the relaxation keeps the starting symmetry unless such an order lowers it. All this is at 0 K, for perfectly ordered crystals, without zero-point energy, spin–orbit coupling, a Hubbard U or long-range dispersion forces. Here r²SCAN relaxes each crystal first and searches its magnetic orders. B3LYP then relaxes it again on a coarser k-mesh, and its energy is corrected to the usual mesh by the change that r²SCAN shows between the two. In HSE06, where we tested it, that leaves an error of about 2 meV per atom in an insulator, and up to 20 in a metal. Where both functionals give a crystal no moments and a gap of over 0.15 eV, and r²SCAN shows that the coarser mesh displaces its structure, that is corrected in the same way."}, "structure": {"origin_choice": 2, "cell": {"a": 7.579, "c": 16.454}, "sites": [["Ba", "4b", 0.75, 0.25, 0], ["Fe", "4c", 0.25, 0.25, 0.0945], ["Si", "16g", 0.0167, 0.0678, 0.3441], ["O", "8f", 0.5299, 0.4701, 0.25], ["O", "16g", 0.0043, 0.2194, 0.8612], ["O", "16g", 0.0222, 0.1144, 0.0928]], "relaxed_in": "B3LYP", "starting_structure": "a measured one from the Crystallography Open Database", "before_relaxation": {"space_group": "P4/ncc", "origin_choice": 2, "cell": {"a": 7.516, "c": 16.077}, "sites": [["Ba", "4b", 0.75, 0.25, 0], ["Fe", "4c", 0.25, 0.25, 0.092], ["Si", "16g", 0.0191, 0.0646, 0.3452], ["O", "8f", 0.5258, 0.4742, 0.25], ["O", "16g", 0.0025, 0.2223, 0.8623], ["O", "16g", 0.0254, 0.1085, 0.09]]}}, "values": {"volume_Å3_per_atom": 14.77, "density_g_per_cm3": 3.27, "formation_energy_eV_per_atom": -2.95, "band_gap_eV": 4.59, "least_direct_gap_eV": 4.59, "magnetic_order": "antiferromagnetic", "net_spin_moment_μB_per_formula_unit": 0.0, "largest_atomic_spin_moment_μB": 3.44}, "measured": ["Measured at an unlisted temperature: a = 7.516 Å and c = 16.077 Å (Hazen and Burnham, American Mineralogist 59, 1166, 1974; COD 9000418). The relaxed volume is 4.1% larger. In the measured cell, the relaxed fractional coordinates put every atom within 0.07 Å of its measured place."], "notes_on_the_results": {"notes": ["Relaxed BaFeSi₄O₁₀: space group P4/ncc, 64 atoms in the primitive cell, 14.77 Å³ per atom, 3.27 g/cm³", "Neighbours: Ba has 8 O (4 at 2.77 and 4 at 3.00 Å) [4 more O at 3.60 Å]. Fe has 4 O at 2.01 Å [FeO₄ square]. Si has 4 O at 1.59 to 1.64 Å [SiO₄ tetrahedron, angles 106 to 114°]. O1 has 2 Si at 1.61 Å (177° apart). O2 has 2 Si at 1.63 and 1.64 Å (151° apart) and 1 Ba at 3.00 Å. O3 has 1 Si at 1.59 Å, 1 Fe at 2.01 Å (Si–O–Fe 133°) and 1 Ba at 2.77 Å. The shortest Si–Si distance is 3.17 Å, Fe–Si 3.30 Å and Ba–Si 3.55 Å.", "Formation energy: −2.950 eV per atom, from bcc Ba (space group Im-3m), ferromagnetic bcc Fe (space group Im-3m), Si (space group Fd-3m) and O₂ molecules.", "Magnetism: undecided, since B3LYP can't rank its best parallel and opposed orders. The results here are for the one that is antiferromagnetic, with no net moment. Spins are parallel out to 6.20 Å, and opposed in all of the Fe–Fe pairs at 7.41 Å and in none at 7.58 Å. The spins form (001) layers 3.1 to 5.1 Å apart, two up and two down. The moments within atomic spheres, whose radii are about 0.4 of each atom's shortest bond and so grow with it, are Fe ±3.44, O3 ±0.05 μB. With these spins parallel, the net moment is 4.00 μB per formula unit, which counts the spin outside the spheres too. r²SCAN searched the magnetic orders from six collinear starts, and its best with opposed spins was then relaxed in B3LYP, as were parallel spins. In B3LYP it lies 0.1 meV per Fe below them, which is too little to rank them. The order that can't be ranked against this one has a net moment. In r²SCAN itself, the best order with opposed spins lies 0.2 meV per Fe below parallel spins.", "r²SCAN had relaxed the crystal to 14.37 Å³ per atom.", "Band gap (B3LYP): 4.59 eV, direct, at a point near k = (0.44, 0.12, 0.26). The valence bands are as high at A, to within 0.01 eV. The conduction bands are as low at X, to within 0.01 eV. On this structure r²SCAN's gap is 2.04 eV, and direct. Here k is in the reciprocal axes of the conventional cell."]}, "run_times": {"this_calculation": ["The learned potential PET-OMat, first guess at the structure, which DFT may not use (64 atoms): 10 s on 4 vCPUs (AMD EPYC).", "r²SCAN single point, 11 runs (64 atoms, spin-polarised): from 11 s (8 k-points, light settings) to 62 s (75 k-points) on 16 vCPUs (AMD EPYC), summing to 5.1 min.", "r²SCAN single point, 3 runs (64 atoms): from 14 s (8 k-points, light settings) to 35 s (4 k-points, spin-polarised) on 4 vCPUs (AMD EPYC), summing to 84 s.", "r²SCAN relaxation (64 atoms, 18 k-points, spin-polarised, 6 steps): 29 s on 16 vCPUs (AMD EPYC).", "B3LYP single point, 2 runs (64 atoms, 4 k-points, spin-polarised): 34 to 62 s each on 32 vCPUs.", "PBEsol+U single point, 4 runs (64 atoms, 4 k-points, spin-polarised): 17 to 19 s each on 4 vCPUs (AMD EPYC), summing to 72 s.", "PBEsol+U search for the lowest filling of the orbitals, 2 runs (64 atoms, 4 k-points, spin-polarised, light settings): 62 to 94 s each on 16 vCPUs (AMD EPYC).", "B3LYP single point, 2 runs (64 atoms, 4 k-points, spin-polarised): 3.0 to 9.1 min each on 32 vCPUs.", "B3LYP relaxation, 2 runs (64 atoms, 4 k-points, spin-polarised, 6 steps): 81 s to 2.0 min each on 32 vCPUs (AMD EPYC).", "r²SCAN single point with band energies, 2 runs (64 atoms, 75 k-points, spin-polarised): 55 s (bands at 18 k-points) and 76 s (bands at 36 k-points) on 16 vCPUs (AMD EPYC).", "B3LYP single point with band energies (64 atoms, 8 k-points, bands at 3 k-points, spin-polarised): 2.2 min on 32 vCPUs (Intel Xeon).", "Together these used 13 vCPU-hours."]}}